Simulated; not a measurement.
{"formula": "Ag2ScZr2S6", "space_group": "P-31m", "property": "relaxed structure and formation energy", "method": {"name": "r²SCAN", "program": "dft", "known_error": "On compounds other than oxides and halides in our tests, it missed measured formation enthalpies by 0.06 eV per atom and volumes by 1.6% on average. Its competing phases and elements may have used any of our builds. Put on one zero, their energies agreed within 0.13 meV per atom in nine of ten, but about one magnetic run in fifty ended in another state."}, "notes": ["A learned potential took the relaxation's first steps, and DFT finished it. No distortion of lower symmetry was looked for, except any that an order of spins or orbitals brings, so the crystal may be unstable against one.", "The hull is built from a list of measured and predicted phases of these elements, in the same method. Most of those were relaxed by a learned potential and then loosely by DFT, which in a few left the potential's cell as it was.", "In our tests the cohesive energies of 22 transition metals missed by 0.4 eV per atom on average, and a compound carries its elements' errors in proportion.", "The states at the Fermi level are averaged over about 0.1 eV.", "Our list of phases has no other structure of this formula, so none was compared."], "structure": {"cell": {"a": 6.363, "c": 6.481}, "sites": [["Ag", "2c", "1/3", "2/3", 0], ["Sc", "1b", 0, 0, 0.5], ["Zr", "2d", "1/3", "2/3", 0.5], ["S", "6k", 0.3317, 0, 0.2707]], "relaxed_in": "r²SCAN", "before_relaxation": {"source": "a calculated one from the Alexandria database", "space_group": "P-31m", "cell": {"a": 6.375, "c": 6.518}, "sites": [["Ag", "2c", "1/3", "2/3", 0], ["Sc", "1b", 0, 0, 0.5], ["Zr", "2d", "1/3", "2/3", 0.5], ["S", "6k", 0.3305, 0, 0.2701]]}}, "values": {"formation_energy_eV_per_atom": -1.442, "energy_above_hull_meV_per_atom": 78, "cohesive_energy_eV_per_atom": 4.98, "band_gap_eV": 0.0, "states_at_fermi_level_per_eV_per_atom": 0.35, "unenhanced_sommerfeld_coefficient_mJ_per_K2_per_mol_of_atoms": 0.82, "density_g_per_cm3": 4.64, "volume_Å3_per_atom": 20.66, "magnetic_order": "none", "dimensions_of_bonding": 3, "is_polar": false, "nearest_neighbours_Å": {"Sc–S": 2.58, "Zr–S": 2.59, "Ag–S": 2.76}, "neighbours": {"Ag": "6 S at 2.76 Å and 2 Zr at 3.24 Å [AgS₆ octahedron, angles 84 to 96°]", "Sc": "6 S at 2.58 Å [ScS₆ octahedron]", "Zr": "6 S at 2.59 Å and 2 Ag at 3.24 Å [ZrS₆ octahedron]", "S": "1 Sc at 2.58 Å, 2 Zr at 2.59 Å and 2 Ag at 2.76 Å"}, "shortest_distances_of_other_pairs_Å": {"Ag–Ag": 3.67, "Sc–Zr": 3.67, "Zr–Zr": 3.67}, "lowest_mixture_of_other_formulas": [{"formula": "AgScZrS4", "space_group": "Imma", "share_of_atoms": 0.636, "formation_energy_eV_per_atom": -1.62, "structure_is_from": "Alexandria"}, {"formula": "ZrS2", "space_group": "P-3m1", "share_of_atoms": 0.273, "formation_energy_eV_per_atom": -1.793, "structure_is_from": "the Materials Project"}, {"formula": "Ag", "share_of_atoms": 0.091}], "energy_above_that_mixture_meV_per_atom": 78}, "notes_on_the_results": {"notes": ["Through its 6 S, Ag shares faces with 2 Zr, edges with 3 Ag, and corners with 6 Sc and 6 Zr. Through its 6 S, Sc shares edges with 6 Zr, and corners with 12 Ag. Through its 6 S, Zr shares faces with 2 Ag, edges with 3 Sc and 3 Zr, and corners with 6 Ag.", "The formation energy is relative to fcc Ag, hcp Sc (ferromagnetic in r²SCAN, unlike the real metal; the moments lower that metal by about 40 meV per Sc atom), ω-Zr (lower in r²SCAN than its usual form) and orthorhombic S₈.", "No lower state came from starting with parallel or opposed spins.", "Its Fermi level lies about 0.5 eV above a gap of about 1.0 eV, with 1 electron between them for every 11 atoms."]}, "run_times": {"relaxation_and_ground_state": ["The learned potential PET-MAD, first guess at the structure, which DFT may not use (11 atoms): 9 s on 4 vCPUs (Intel Xeon).", "r²SCAN single point, 8 runs (11 atoms): from 6 s (150 k-points, light settings) to 23 s (150 k-points, spin-polarised, light settings) on 4 vCPUs (AMD EPYC), summing to 1.8 min.", "r²SCAN single point, 4 runs (22 atoms, spin-polarised, light settings): from 9 s (75 k-points) to 33 s (96 k-points) on 16 vCPUs (AMD EPYC), summing to 65 s.", "r²SCAN relaxation (11 atoms, 192 k-points, 5 steps): 11 s on 16 vCPUs (AMD EPYC).", "r²SCAN single point with band energies (11 atoms, 6×6×6 k-mesh, bands at 150 k-points): 8 s on 16 vCPUs (AMD EPYC).", "Together these used 30 vCPU-minutes."]}}